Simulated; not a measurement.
{"conductor": "Ru (hcp)", "boundary": "(11-24)[1-100] symmetric tilt boundary", "disorientation_deg": 76, "guest": "Mo", "series": ["The resistance that guests add to the (11-24)[1-100] symmetric tilt boundary of Ru (hcp)", "The resistance that Mo adds to conductors' grain boundaries"], "method": "Landauer transmission at zero bias between two semi-infinite perfect crystals, from plane-wave PAW DFT in our DFT code, in r²SCAN, PBEsol and LAK (the meta-GGA of Lebeda, Aschebrock and Kümmel), all on one structure. The junction's potential comes from a slab of 118 atoms, with about 15 Å or more of each crystal, k-points that span 38 Å or more, a Gaussian smearing of 0.1 eV and no search for lower electronic states. Each crystal's potential comes from a bulk run of its own. The plane waves fade out smoothly around 450 eV in r²SCAN, 360 eV in PBEsol and 570 eV in LAK. The conductance per area, G, is averaged over the electrons' energies at 300 K, with the atoms at rest, and is summed over 644 inequivalent k-points in r²SCAN, which the program refined. With G₁ and G₂ the perfect crystals' ballistic conductances, the specific resistance is 1/G − (1/G₁ + 1/G₂)/2, a formula that takes the arriving electrons' directions to be randomised. 1 fΩ m² is 10⁻¹⁵ Ω m². Those sizes and methods are of the cell with 3.1 guests per nm². The clean boundary has the same cutoffs, in its own repeat.", "structure_found_by": "The clean boundary is flat, ordered and at 0 K. 1,062 trials on interatomic potentials, ranked by the learned potential PET-MAD, proposed its forms. r²SCAN relaxed the best in a periodic bicrystal, whose boundaries are about 13 Å apart, and this is the lowest that ended soundly, or the simplest that ties with it. It was then set between two perfect crystals at r²SCAN's lattice, which were held at the offset of that bicrystal's grains, and r²SCAN relaxed the 20 Å between them again, in a slab with about 7 Å or more of each. At 1.55 guests per nm², a learned potential proposed the guest's sites, r²SCAN relaxed 6 of them, and the lowest sound one was taken. Each denser cell starts from that site in a smaller repeat, with no new search, so it needn't be the lowest form at its coverage, and whether it would form wasn't calculated. Every cell was relaxed as a bicrystal with guests at one of its two boundaries, whose grains could part and slide, and then between perfect crystals as the clean one was. The guests are an ordered array, and not a random one. The dilute guest had no moment over 0.1 μB, so no cell has spin.", "tests": "On 15 ordered grain boundaries in 11 conductors, 25 Å of each crystal in the slab changed the resistance by at most 0.5%. Relaxing a region about 10 Å thicker around each of those boundaries changed its resistance by at most 2%. As a second code, SIESTA with TBtrans repeated 200 of our smaller ordered boundaries in PBEsol, on the same structures and by the same formula. Of those, 95 had a guest, and 183 were drawn at random. It gave no result on 2 more. Our DFT code's whole resistance differed from SIESTA's by a median 1.3%, and by at most 20%. In seven null tests, in which the guest was the host's own atom in a shaken supercell, the resistance came within 1.5% of the clean boundary's, and our margin for a real change is twice that. Without the refined run, what the guests add in the main method moved by a median 0.2% of the clean boundary's resistance, and by at most 3%, in 51 cells of 19 cases. A null test at copper's coherent twin was then 3.6% off, so without that run the margin is 7% at a boundary that reflects under a tenth.", "lab_check": "We found no usable measurement of what a known amount of an impurity adds to a boundary's resistance. On elemental metals' clean boundaries this method missed its lab check, as in earlier studies, since real polycrystals resisted up to several times as much.", "the_dilute_site": {"about": "In r²SCAN, PBEsol and RPBE, on r²SCAN's structures, scaled to each method's lattice, at a fixed length and at 0 K. A negative energy favours the boundary over the guest's lowest site in the bulk. In 20 tests, twice the area moved such an energy by about 0.04 eV on average (3 to 6% of the mean size), and by 0.2 eV at most. The lab check above isn't of these energies.", "sort": "in place of Ru", "distance_from_the_boundary's_plane_A": 1.63, "segregation_energy_eV": {"r²SCAN": -0.16, "PBEsol": -0.17, "RPBE": -0.13}}, "by_coverage": [{"guests_per_nm2": 1.55, "guests'_spacing_along_their_rows_and_between_those_A": [8.3, 7.7], "doubts": ["Some of these results are doubtful; see the notes after them."], "results": {"r²SCAN": {"specific_resistance_fOhm_m2": 0.739, "conductance_per_fOhm_m2": 0.7655, "perfect_crystal's_ballistic_conductance_per_fOhm_m2": 1.76, "percent_of_channels_reflected": 56.5, "program's_estimate_of_the_k_sum's_error_in_the_conductance_percent": 0.9}, "PBEsol": {"specific_resistance_fOhm_m2": 0.736, "conductance_per_fOhm_m2": 0.7656, "perfect_crystal's_ballistic_conductance_per_fOhm_m2": 1.75, "percent_of_channels_reflected": 56.3, "program's_estimate_of_the_k_sum's_error_in_the_conductance_percent": 0.9}, "LAK": {"specific_resistance_fOhm_m2": 0.747, "conductance_per_fOhm_m2": 0.7614, "perfect_crystal's_ballistic_conductance_per_fOhm_m2": 1.77, "percent_of_channels_reflected": 56.9, "program's_estimate_of_the_k_sum's_error_in_the_conductance_percent": 0.8}}, "clean_boundary's_specific_resistance_fOhm_m2": {"r²SCAN": 0.743, "PBEsol": 0.741, "LAK": 0.749}, "added_resistance_fOhm_m2": {"r²SCAN": -0.004, "PBEsol": -0.005, "LAK": -0.002}, "added_as_percent_of_the_clean": {"r²SCAN": -1, "PBEsol": -1, "LAK": 0}, "agreement": "The change is within our margin of 3% in every method.", "in_r²SCAN": {"guest's_neighbours_within_1.25_times_its_shortest_bonds_A": {"Ru": [2.61, 2.64, 2.65, 2.65, 2.68, 2.68, 2.73, 2.78, 2.79, 2.83, 2.88]}, "widening_over_the_clean_boundary_A": 0.01, "grains'_slide_from_the_start_A": 0.03, "largest_change_in_a_distance_under_3.5_A_from_the_start_A": 0.01, "guest's_Bader_charge_e": 0.85}, "notes_on_the_results": {"doubts": ["In r²SCAN and PBEsol and LAK this cell or the clean one lacks the second, refined self-consistent run, so their difference is less sure.", "In the transmission's longer slab r²SCAN leaves a force of 0.17 eV/Å on a relaxed atom."]}}, {"guests_per_nm2": 3.1, "guests'_spacing_along_their_rows_and_between_those_A": [4.7, 6.9], "doubts": ["Some of these results are doubtful; see the notes after them."], "results": {"r²SCAN": {"specific_resistance_fOhm_m2": 0.746, "conductance_per_fOhm_m2": 0.761, "perfect_crystal's_ballistic_conductance_per_fOhm_m2": 1.76, "percent_of_channels_reflected": 56.8, "program's_estimate_of_the_k_sum's_error_in_the_conductance_percent": 0.9}, "PBEsol": {"specific_resistance_fOhm_m2": 0.742, "conductance_per_fOhm_m2": 0.762, "perfect_crystal's_ballistic_conductance_per_fOhm_m2": 1.75, "percent_of_channels_reflected": 56.5, "program's_estimate_of_the_k_sum's_error_in_the_conductance_percent": 0.9}, "LAK": {"specific_resistance_fOhm_m2": 0.759, "conductance_per_fOhm_m2": 0.755, "perfect_crystal's_ballistic_conductance_per_fOhm_m2": 1.77, "percent_of_channels_reflected": 57.3, "program's_estimate_of_the_k_sum's_error_in_the_conductance_percent": 0.9}}, "clean_boundary's_specific_resistance_fOhm_m2": {"r²SCAN": 0.743, "PBEsol": 0.741, "LAK": 0.749}, "added_resistance_fOhm_m2": {"r²SCAN": 0.004, "PBEsol": 0.0, "LAK": 0.01}, "added_as_percent_of_the_clean": {"r²SCAN": 0, "PBEsol": 0, "LAK": 1}, "agreement": "The change is within our margin of 3% in every method.", "in_r²SCAN": {"guest's_neighbours_within_1.25_times_its_shortest_bonds_A": {"Ru": [2.59, 2.63, 2.63, 2.66, 2.68, 2.69, 2.73, 2.8, 2.8, 2.84, 2.88]}, "widening_over_the_clean_boundary_A": 0.01, "grains'_slide_from_the_start_A": 0.1, "largest_change_in_a_distance_under_3.5_A_from_the_start_A": 0.06, "guest's_Bader_charge_e": 0.84}, "notes_on_the_results": {"doubts": ["In r²SCAN and PBEsol and LAK this cell or the clean one lacks the second, refined self-consistent run, so their difference is less sure.", "In the transmission's longer slab r²SCAN leaves a force of 0.18 eV/Å on a relaxed atom."]}}], "the_boundary": {"about": "In r²SCAN, for the clean boundary in the periodic bicrystal. A bond joins atoms within 3.24 Å. An atom is disturbed if its neighbours lie, as a root mean square, over a tenth of the shortest bond from their places in either grain.", "lattice_constants_A": [2.704, 2.704, 4.262], "energy_J_m2": 1.985, "excess_volume_A3_per_A2": 0.33, "repeat's_area_A2": 32.3, "the_boundary's_plane_is": "a mirror", "disturbed_atoms_per_nm2": 31.0, "net_bonds_missing_per_nm2": 18.6, "shortest_distances_A": {"bicrystal": {"Ru–Ru": 2.32}, "bulk": {"Ru–Ru": 2.64}}}, "structure_at_3.1_guests_per_nm2": {"guest's_place_among_the_atoms_between_counted_from_0": 19, "repeat_in_the_plane_A": [[4.6836, 0.0, 0.0], [0.0, 6.8859, 0.0]], "lower_crystal": {"fills_the_heights_below_A": 3.094, "vectors_A": [[4.6836, 0.0, 0.0], [0.0, 6.8859, 0.0], [-2.3418, 1.0619, 0.8369]], "atoms_A": [["Ru", 2.735, 7.015, 5.187], ["Ru", 4.297, 5.696, 6.861]]}, "atoms_between_A": [["Ru", 4.295, 1.431, 3.526], ["Ru", 2.736, 4.875, 3.525], ["Ru", 1.957, 2.496, 4.355], ["Ru", 0.395, 5.943, 4.352], ["Ru", 4.299, 3.571, 5.188], ["Ru", 2.733, 0.124, 5.187], ["Ru", 1.953, 4.63, 6.013], ["Ru", 0.392, 1.186, 6.018], ["Ru", 4.297, 5.685, 6.864], ["Ru", 2.735, 2.238, 6.872], ["Ru", 1.957, 6.742, 7.705], ["Ru", 0.391, 3.313, 7.705], ["Ru", 4.3, 0.935, 8.53], ["Ru", 2.731, 4.361, 8.551], ["Ru", 0.428, 5.423, 9.327], ["Ru", 1.914, 1.986, 9.334], ["Ru", 2.695, 6.482, 10.237], ["Ru", 4.333, 3.05, 10.257], ["Ru", 0.408, 0.71, 11.103], ["Mo", 1.952, 4.113, 11.276], ["Ru", 2.74, 1.684, 11.722], ["Ru", 4.298, 5.221, 11.724], ["Ru", 0.33, 2.71, 12.881], ["Ru", 1.888, 6.205, 12.91], ["Ru", 4.202, 5.165, 14.052], ["Ru", 2.638, 1.75, 14.054], ["Ru", 1.848, 4.16, 14.658], ["Ru", 0.322, 0.708, 14.68], ["Ru", 2.619, 6.499, 15.512], ["Ru", 4.24, 3.046, 15.515], ["Ru", 0.341, 5.432, 16.444], ["Ru", 1.83, 1.989, 16.453], ["Ru", 4.208, 0.926, 17.23], ["Ru", 2.646, 4.37, 17.229], ["Ru", 1.87, 6.76, 18.083], ["Ru", 0.297, 3.319, 18.082], ["Ru", 4.203, 5.685, 18.9], ["Ru", 2.65, 2.242, 18.904], ["Ru", 0.302, 1.193, 19.76], ["Ru", 1.866, 4.637, 19.761], ["Ru", 2.646, 0.133, 20.589], ["Ru", 4.208, 3.576, 20.588], ["Ru", 0.302, 5.953, 21.427], ["Ru", 1.865, 2.509, 21.428], ["Ru", 2.649, 4.88, 22.249], ["Ru", 4.204, 1.437, 22.249]], "upper_crystal": {"fills_the_heights_above_A": 22.681, "vectors_A": [[-4.6836, 0.0, 0.0], [0.0, -6.8859, 0.0], [2.3418, -1.0619, 0.8369]], "atoms_A": [["Ru", 4.207, 0.941, 17.241], ["Ru", 2.646, 2.26, 18.915]]}}, "run_times": ["r²SCAN relaxation between two leads, in our DFT code (78 atoms): 11 s on one H200.", "r²SCAN relaxation of a bicrystal and its third vector, in our DFT code (120 atoms): 15 s on one H100.", "r²SCAN relaxation of a bicrystal and its third vector, in our DFT code (120 atoms): 37 s on 32 vCPUs (AMD EPYC).", "r²SCAN relaxation between two leads, in our DFT code, 2 runs (78 to 156 atoms): 17 to 21 s each on one H100.", "r²SCAN transmission in our DFT code, 2 runs (118 to 236 atoms): 113 to 418 s each on one H100.", "PBEsol transmission in our DFT code, 2 runs (118 to 236 atoms): 109 to 294 s each on one H100.", "LAK transmission in our DFT code, 2 runs (118 to 236 atoms): 136 to 436 s each on one H100.", "r²SCAN transmission in our DFT code (118 atoms): 574 s on 32 vCPUs (AMD EPYC).", "PBEsol transmission in our DFT code (118 atoms): 804 s on 32 vCPUs (AMD EPYC 9755).", "LAK transmission in our DFT code (118 atoms): 1,221 s on 32 vCPUs (Intel Xeon).", "r²SCAN relaxation of a bicrystal and its third vector, in our DFT code, 2 runs (60 atoms): 25 to 113 s each on 16 vCPUs (AMD EPYC)."]}